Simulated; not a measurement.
{"formula": "Nb2Pd3Se8", "space_group": "Pbam", "property": "orbital make-up of the electronic states", "method": {"name": "r²SCAN, with Löwdin's projections of the states", "program": "our DFT code", "known_error": "In our tests on 61 crystals, our DFT code and VASP agreed within 0.05 eV on a centre and 1 point on a share nine times in ten, but another choice of orbitals often changes a share by 10 to 60% of itself, and typically moves a centre by 0.1 eV, or by 0.3 for an early metal's d and 0.7 for a metal's p."}, "notes": ["Our DFT code projects the states on free atoms' orbitals, made orthogonal by Löwdin's method, and our own script averages over energy, so counts and shares are approximate.", "A shell's centre is the mean energy of the middle 80% of its filled states, over all its element's atoms, and its marks are the means around their 10% and 90% points. Its count includes its share of the bonds, so a formally empty shell has one too.", "Energies are from the valence-band top, and states are counted down to −12 eV, or −17 for Nb 4d and Se 4p. A shell may have gaps between its marks, so its centre is a mean and needn't be a level. Weight in a distant band can pull a mark far out, and the centre too.", "The shares of the highest filled and the lowest empty state are means over any states that are degenerate with them. Those within 0.3 eV can differ, since a flatter band nearby can outweigh that state.", "The rest of the states lies in shells that aren't named, such as most elements' outer s, or in no orbital, as between the atoms. Most metals' empty p shells aren't projected on, so their neighbours' counts and shares take in part of that weight.", "These states are calculated without spin–orbit coupling, which would split Se 4p."], "structure": {"cell": {"a": 11.029, "b": 15.384, "c": 3.592}, "sites": [["Pd", "2a", 0, 0, 0], ["Pd", "4g", 0.1398, 0.2776, 0], ["Nb", "4h", 0.2, 0.8776, 0.5], ["Se", "4g", 0.0316, 0.8427, 0], ["Se", "4g", 0.2227, 0.0011, 0], ["Se", "4h", 0.0672, 0.3756, 0.5], ["Se", "4h", 0.2341, 0.7131, 0.5]], "relaxed_in": "r²SCAN", "starting_structure": "a calculated one from the Materials Project"}, "values": {"filled_shells": {"Pd 4d": {"electrons_per_atom": 8.9, "centre_eV": -3.01, "lower_mark_eV": -4.8, "upper_mark_eV": -1.1}, "Nb 4d": {"electrons_per_atom": 4.0, "centre_eV": null, "lower_mark_eV": null, "upper_mark_eV": -0.7}, "Se 4p": {"electrons_per_atom": 4.3, "centre_eV": -2.74, "lower_mark_eV": -5.0, "upper_mark_eV": -0.6}}, "shares_within_0.3_eV_of_the_valence_band_top_percent": {"Se 4p": 63, "Pd 4d": 18, "Nb 4d": 16, "the rest": 4}, "shares_within_0.3_eV_of_the_conduction_band_bottom_percent": {"Nb 4d": 42, "Se 4p": 34, "Pd 4d": 17, "the rest": 8}, "shares_of_the_highest_filled_state_percent": {"Se 4p": 55, "Nb 4d": 23, "Pd 4d": 15, "the rest": 6}, "shares_of_the_lowest_empty_state_percent": {"Nb 4d": 60, "Se 4p": 28, "Pd 4d": 6, "the rest": 6}}, "ground_state": {"method": "r²SCAN", "program": "our DFT code", "energy_above_hull_meV_per_atom": 0, "magnetic_order": "none"}, "notes_on_the_results": {"notes": ["Part of Nb 4d lies far down, among the s bands, which pull its lower mark down to −8.2 eV, and can pull its centre too, which comes out at −2.82 eV, so neither is given as a value.", "The remaining notes are on the crystal's structure and ground state.", "At its size, the gap in r²SCAN is typically 20 to 40% too narrow, by our tests, and can be under half the real one."]}, "run_times": {"this_property": ["Our DFT code, r²SCAN single point with density of states (26 atoms, 72 k-points, 320-point k-mesh for the density of states): 1.8 min on 16 vCPUs (AMD EPYC)."]}}